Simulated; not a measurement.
{"formula": "La3Ni2IrZn3", "space_group": "P-62m", "property": "relaxed structure and formation energy", "method": {"name": "r²SCAN", "program": "dft", "known_error": "On alloys and other crystals with few anions or none in our tests, it missed measured formation enthalpies by 0.05 eV per atom and volumes by 1.5% on average. Its competing phases and elements may have used any of our builds. Put on one zero, their energies agreed within 0.13 meV per atom in nine of ten, but about one magnetic run in fifty ended in another state."}, "notes": ["A learned potential took the relaxation's first steps, and DFT finished it. No distortion of lower symmetry was looked for, except any that an order of spins or orbitals brings, so the crystal may be unstable against one.", "The values with spin–orbit coupling rest on a further run, with no atom moved. All the others leave it out.", "The hull is built from a list of measured and predicted phases of these elements, in the same method. Most of those were relaxed by a learned potential and then loosely by DFT, which in a few left the potential's cell as it was.", "In our tests the cohesive energies of 22 transition metals missed by 0.4 eV per atom on average, and a compound carries its elements' errors in proportion.", "The states at the Fermi level are averaged over about 0.1 eV.", "Our list of phases has no other structure of this formula, so none was compared."], "values": {"formation_energy_eV_per_atom": -0.428, "energy_above_hull_meV_per_atom": 65, "cohesive_energy_eV_per_atom": 4.05, "band_gap_eV": 0.0, "states_at_fermi_level_per_eV_per_atom": 0.58, "unenhanced_sommerfeld_coefficient_mJ_per_K2_per_mol_of_atoms": 1.38, "density_g_per_cm3": 8.41, "volume_Å3_per_atom": 20.23, "magnetic_order": "none", "formation_energy_with_spin_orbit_eV_per_atom": -0.425, "band_gap_with_spin_orbit_eV": 0.0, "states_at_fermi_level_with_spin_orbit_per_eV_per_atom": 0.57, "dimensions_of_bonding": 3, "is_polar": false, "nearest_neighbours_Å": {"Ir–Zn": 2.62, "Ni–Zn": 2.85, "La–Ni": 2.96}, "neighbours": {"La": "4 Ni at 2.96 Å, 1 Ir at 3.02 Å, 6 Zn (2 at 3.23 and 4 at 3.30 Å) and 4 La at 3.77 Å", "Ni": "3 Zn at 2.85 Å and 6 La at 2.96 Å", "Ir": "6 Zn at 2.62 Å and 3 La at 3.02 Å", "Zn": "2 Ir at 2.62 Å, 2 Ni at 2.85 Å, 2 Zn at 2.93 Å and 6 La (2 at 3.23 and 4 at 3.30 Å)"}, "lowest_mixture_of_other_formulas": [{"formula": "LaNiZn2", "space_group": "Cmcm", "share_of_atoms": 0.508, "formation_energy_eV_per_atom": -0.406, "structure_is_by_analogy": true}, {"formula": "La5Ir3", "space_group": "P4/ncc", "share_of_atoms": 0.254, "formation_energy_eV_per_atom": -0.729, "structure_is_from": "the Materials Project"}, {"formula": "LaNi3Zn2", "space_group": "P6/mmm", "share_of_atoms": 0.191, "formation_energy_eV_per_atom": -0.365, "structure_is_by_analogy": true}, {"formula": "LaIrZn", "space_group": "Pnma", "share_of_atoms": 0.048, "formation_energy_eV_per_atom": -0.681, "structure_is_by_analogy": true}], "energy_above_that_mixture_meV_per_atom": 65}, "structure": {"cell": {"a": 7.249, "c": 4.001}, "sites": [["La", "3f", 0.4169, 0, 0], ["Ni", "2d", "1/3", "2/3", 0.5], ["Ir", "1a", 0, 0, 0], ["Zn", "3g", 0.7668, 0, 0.5]], "relaxed_in": "r²SCAN", "before_relaxation": {"source": "a calculated one from the Open Quantum Materials Database", "space_group": "P-62m", "cell": {"a": 7.267, "c": 4.038}, "sites": [["La", "3f", 0.4148, 0, 0], ["Ni", "2d", "1/3", "2/3", 0.5], ["Ir", "1a", 0, 0, 0], ["Zn", "3g", 0.7624, 0, 0.5]]}}, "notes_on_the_results": {"notes": ["The formation energy is relative to double hcp La, ferromagnetic fcc Ni, fcc Ir and hcp Zn.", "No lower state came from starting with parallel or opposed spins."]}, "run_times": {"relaxation_and_ground_state": ["The learned potential PET-OMat, first guess at the structure, which DFT may not use (9 atoms): 9 s on 4 vCPUs (AMD EPYC).", "r²SCAN single point, 11 runs: from 11 s (9 atoms, 225 k-points, light settings) to 48 s (18 atoms, 5×5×5 k-mesh, spin-polarised, light settings) on 4 vCPUs (AMD EPYC), summing to 4.1 min.", "r²SCAN single point, 3 runs (18 atoms, spin-polarised, light settings): from 29 s to 34 s (both of those: 180 k-points) on 16 vCPUs (AMD EPYC), summing to 93 s.", "r²SCAN relaxation (9 atoms, 250 k-points, 6 steps): 33 s on 4 vCPUs (AMD EPYC).", "r²SCAN single point with band energies (9 atoms, 360 k-points, bands at 120 k-points): 15 s on 16 vCPUs (AMD EPYC).", "r²SCAN single point with density of states (9 atoms, 112 k-points, 896-point k-mesh for the density of states): 21 s on 4 vCPUs (AMD EPYC).", "r²SCAN+SOC single point with density of states (9 atoms, 112 k-points, 896-point k-mesh for the density of states): 49 s on 16 vCPUs (Intel Xeon).", "Together these used 63 vCPU-minutes."]}}